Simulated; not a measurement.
{"formula": "HfRh3", "space_group": "Pm-3m", "property": "sound speeds, the Debye temperature, and rough estimates of the thermal conductivity", "method": {"name": "Christoffel's equation for sound, starting from the crystal as relaxed in r²SCAN", "program": "VASP 6.6.1", "run_in": "r²SCAN", "by_quantity": ["Debye temperature, longitudinal speed of sound, transverse speed of sound: r²SCAN, from the elastic constants"], "in_general": "The elastic constants, from strained cells in the ground state's own method, give the speeds and the Debye temperature. Cahill's model gives the conductivity of a glass, and Slack's formula a rough one for the crystal, with no scattering calculated and the anharmonicity guessed from Poisson's ratio. In our test on 51 measured crystals, with r²SCAN's elastic constants, Slack's was typically off by a factor of 2.6, either way. The ground state's own program gives the stresses. Our own scripts fit the elastic constants to them, and apply the published formulas."}, "values": {"longitudinal_sound_speed_of_a_polycrystal_in_km/s": 5.51, "shear_sound_speed_of_a_polycrystal_in_km/s": 3.06, "Debye_mean_of_the_sound_speeds_in_km/s": 3.38, "highest_sound_speed_in_any_direction_in_km/s": 5.81, "lowest_sound_speed_in_any_direction_in_km/s": 2.54, "acoustic_impedance_of_a_polycrystal_in_MRayl": 74.4, "Debye_temperature_from_the_elastic_constants_in_K": 408, "least_lattice_thermal_conductivity_at_300_K_by_Cahill's_model_in_W/(m_K)": 0.94, "lattice_thermal_conductivity_at_300_K_by_Slack's_formula_in_W/(m_K)": null}, "structure": {"cell": {"a": 3.912}, "sites": [["Hf", "1a", 0, 0, 0], ["Rh", "3c", 0, 0.5, 0.5]], "relaxed_in": "r²SCAN", "starting_structure": "a measured one from the Crystallography Open Database"}, "notes_on_the_results": {"notes": ["Sound, from the elastic constants by VASP's r²SCAN: in a polycrystal 5.51 km/s lengthwise and 3.06 in shear, from a bulk modulus of 242 GPa, a shear modulus of 126 GPa and a density of 13.51 g/cm³. Its acoustic impedance is 74.4 MRayl.", "The three waves' speeds in km/s are 5.15, 3.46 and 3.46 along a. Over all directions they range from 2.54 to 5.81.", "Debye temperature: 408 K, from a mean speed of 3.38 km/s, which is over the single crystal's directions and weights the slowest waves most.", "Cahill's model gives 0.94 W/(m K) at 300 K for the conductivity that its lattice would have as a glass, which is roughly the least that it could have.", "In r²SCAN it is a metal, whose electrons carry and scatter heat, so Slack's estimate is left out."]}, "run_times": {"this_calculation": ["The learned potential PET-OMat, finite-difference Hessian to precondition DFT's relaxation, 2 runs (4 atoms): 1 s each on 4 vCPUs (AMD EPYC).", "VASP, r²SCAN relaxation in a fixed cell for the elastic constants, 2 runs (4 atoms, 19×19×19 k-mesh, 1 step): 5.4 to 7.5 min each on 32 vCPUs (AMD EPYC).", "Together these used 6.9 vCPU-hours."]}}